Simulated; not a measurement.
{"formula": "Ba2YCoO5", "space_group": "P2_1/c", "property": "relaxed structure and formation energy", "method": {"name": "r²SCAN+U (U = 2.3 eV on Co)", "program": "dft", "known_error": "On oxides and halides with a U in our tests, it missed measured formation enthalpies by 0.03 eV per atom and volumes by 1% on average. Its competing phases and elements may have used any of our builds. Put on one zero, their energies agreed within 0.13 meV per atom in nine of ten, but about one magnetic run in fifty ended in another state."}, "notes": ["The hull is built from a list of measured and predicted phases of these elements, in the same method. Most of those were relaxed by a learned potential and then loosely by DFT, which in a few left the potential's cell as it was.", "The energies of the metals with a U, and of O₂, F₂ and Cl₂, each have a shift that is fitted to measured formation enthalpies.", "A label such as Ba1 counts that element's sites, in the structure's order.", "The formation energy is relative to bcc Ba, hcp Y (ferromagnetic in r²SCAN, unlike the real metal; the moments lower that metal by about 40 meV per Y atom), Co's fitted energy and O₂'s fitted energy.", "Our list of phases has no other structure of this formula, so none was compared.", "In our tests on oxides, the gap in r²SCAN with a U missed measured ones by 0.5 eV on average, and was about as often too wide as too narrow.", "r²SCAN+U can choose the wrong magnetic order, or give one to a crystal that really has none."], "caution": "Some of these results are doubtful; see the notes after them.", "values": {"formation_energy_eV_per_atom": -2.793, "energy_above_hull_meV_per_atom": 2, "band_gap_eV": 1.95, "gap_is_direct": false, "least_direct_gap_eV": 1.96, "density_g_per_cm3": 5.59, "volume_Å3_per_atom": 16.6, "magnetic_order": "antiferromagnetic", "kind_of_order_is_decided_in_this_method": true, "net_moment_μB_per_formula_unit": 0.0, "dimensions_of_bonding": 3, "is_polar": false, "nearest_neighbours_Å": {"Co–O": 1.82, "Y–O": 2.18, "Ba–O": 2.65}, "neighbours": {"Ba1": "10 O at 2.66 to 3.25 Å", "Ba2": "9 O at 2.65 to 3.31 Å [1 more O at 3.85 Å]", "Y": "6 O at 2.18 to 2.35 Å [YO₆ octahedron, angles 83 to 100°]", "Co": "4 O at 1.82 to 1.91 Å [CoO₄ tetrahedron, angles 101 to 131°]", "O1": "2 Y at 2.18 and 2.20 Å (158° apart) and 4 Ba (2 at 2.65 to 2.66 and 2 at 3.22 to 3.23 Å)", "O2 and O3": "1 Co at 1.84 to 1.91 Å, 1 Y at 2.26 to 2.31 Å and 4 Ba at 2.72 to 3.18 Å", "O4": "1 Co at 1.89 Å, 1 Y at 2.27 Å and 4 Ba (2 at 2.71 to 2.76 and 2 at 3.25 to 3.31 Å)", "O5": "1 Co at 1.82 Å, 1 Y at 2.35 Å and 3 Ba (1 at 2.69, 1 at 2.94 and 1 at 3.25 Å)"}, "shortest_distances_of_other_pairs_Å": {"Ba–Co": 3.3, "Ba–Y": 3.58, "Y–Co": 3.86, "Ba–Ba": 3.94}, "lowest_mixture_of_other_formulas": [{"formula": "Ba6Y2Co4O15", "space_group": "P2/c", "share_of_atoms": 0.75, "formation_energy_eV_per_atom": -2.565, "structure_is_from": "the Materials Project"}, {"formula": "BaY2O4", "space_group": "Pnma", "share_of_atoms": 0.194, "formation_energy_eV_per_atom": -3.67, "structure_is_from": "the Materials Project"}, {"formula": "BaO", "space_group": "Fm-3m", "share_of_atoms": 0.056, "formation_energy_eV_per_atom": -2.833, "structure_is_from": "the Materials Project"}], "energy_above_that_mixture_meV_per_atom": 2}, "structure": {"cell": {"a": 7.913, "b": 6.103, "c": 14.521, "beta": 121.57}, "sites": [["Ba", "4e", 0.1118, 0.2423, 0.1174], ["Ba", "4e", 0.3696, 0.738, 0.3601], ["Y", "4e", 0.1336, 0.2462, 0.3714], ["Co", "4e", 0.3464, 0.7393, 0.0924], ["O", "4e", 0.0276, 0.5507, 0.7744], ["O", "4e", 0.1638, 0.7411, 0.6343], ["O", "4e", 0.2555, 0.5349, 0.4856], ["O", "4e", 0.2866, 0.0368, 0.5225], ["O", "4e", 0.384, 0.2364, 0.8306]], "relaxed_in": "r²SCAN+U (U = 2.3 eV on Co)", "before_relaxation": {"source": "a calculated one from the Materials Project", "space_group": "P2_1/c", "cell": {"a": 7.906, "b": 6.113, "c": 14.51, "beta": 121.3}, "sites": [["Ba", "4e", 0.1077, 0.2461, 0.1152], ["Ba", "4e", 0.3694, 0.7416, 0.3602], ["Y", "4e", 0.1356, 0.248, 0.3714], ["Co", "4e", 0.3472, 0.7418, 0.0934], ["O", "4e", 0.0228, 0.5398, 0.7694], ["O", "4e", 0.1608, 0.7447, 0.6322], ["O", "4e", 0.2598, 0.5292, 0.489], ["O", "4e", 0.2847, 0.0277, 0.518], ["O", "4e", 0.385, 0.2378, 0.8289]]}}, "notes_on_the_results": {"notes": ["DFT reaches this structure both by itself and after a learned potential has taken the relaxation's first steps. No distortion of lower symmetry was looked for, except any that an order of spins or orbitals brings, so the crystal may be unstable against one.", "Through its 10 O, Ba1 shares faces with 5 Ba, 4 Y and 1 Co, edges with 1 Ba and 2 Co, and corners with 9 Ba and 1 Co. Through its 9 O, Ba2 shares faces with 3 Ba and 3 Y, edges with 3 Ba, 1 Y and 3 Co, and corners with 9 Ba and 1 Co. Through its 6 O, Y shares faces with 7 Ba, an edge with 1 Ba, and corners with 2 Y (Y–O–Y 158°) and 4 Co. Through its 4 O, Co shares a face with 1 Ba, edges with 5 Ba, and corners with 2 Ba and 4 Y.", "The relaxed crystal is itself among the listed phases, one from the Materials Project, and the Materials Project or the COD lists a sample in its space group.", "Occupations of the d shells' natural orbitals, out of 1 for each spin, with U = 2.3 eV on Co: Co, majority 1.00 × 2, 0.99 × 3 and minority 0.99, 0.37, 0.23, 0.22, 0.20.", "The electrons with a U may settle in several states, and this is the lowest that a search found in this cell.", "The band gap is indirect, from the zone-boundary point k = (0.5, 0.5, 0) to the zone-boundary point k = (0, 0.5, 0). The least direct gap lies at the zone-boundary point k = (0.5, 0.5, 0). Here k is in the reciprocal axes of the conventional cell."]}, "run_times": {"relaxation_and_ground_state": ["The learned potential PET-OMat, first guess at the structure, which DFT may not use (36 atoms): 19 s on 4 vCPUs (AMD EPYC).", "r²SCAN+U single point, 25 runs (spin-polarised): from 14 s (36 atoms, 18 k-points, light settings) to 2.0 min (36 atoms, 72 k-points) on 16 vCPUs, summing to 13 min.", "r²SCAN+U single point (36 atoms, 18 k-points, light settings): 17 s on 4 vCPUs (AMD EPYC).", "r²SCAN+U search for the lowest filling of the orbitals, 3 runs (36 atoms, 4 k-points, spin-polarised, light settings): 48 s to 7.1 min each on 4 vCPUs, summing to 15 min.", "r²SCAN+U relaxation, 2 runs (36 atoms, spin-polarised): 20 s (12 k-points, 4 steps) and 38 s (18 k-points, 7 steps) on 16 vCPUs (AMD EPYC).", "r²SCAN+U single point with band energies, 2 runs (36 atoms, 72 k-points, spin-polarised): 2.0 min (bands at 38 k-points) and 2.3 min (bands at 51 k-points) on 16 vCPUs.", "Together these used 6.0 vCPU-hours."]}}